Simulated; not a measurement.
{"material": "amorphous Si₅₈Al₄₂ oxynitride with 41% N", "family": "silicate glasses and oxynitrides", "design": {"base": "Al", "second": "Si", "second_percent": 58, "third": null, "third_percent": 0, "fourth": null, "fourth_percent": 0, "nitrogen": 41}, "nominal_atomic_percent": {"Al": 16.9, "N": 24.5, "O": 35.26, "Si": 23.34}, "method": "The learned potential PET-MAD-S 1.6 cooled 6 melts of about 102 atoms (starting temperature 3700 to 4400 K) at 81 to 96 K/ps, with its pressure corrected to DFT's, to 45% of their starting temperature, and then to 300 K in a few ps. r²SCAN+rVV10 then relaxed each glass's atoms and volume at 0 K. Springs kept the hot anions from pairing. So fast a quench leaves more disorder than a real glass has, and the composition may really crystallise or unmix. VASP then calculated the cells in r²SCAN+rVV10 at one k-point, without spin. A cell counts as relaxed if no force is over 0.15 eV/Å. A learned potential proposes how the ions follow a strain or a field, and directions in which it slides are pinned. That can leave one cell's modulus a fifth too high. The moduli are Voigt's averages, an upper bound. Neighbours are counted within 1.32 times the cation's usual distance to its three nearest anions, and their means are over the cations. The mean bond length averages each kind of bond's median. The formation energy is from the elements' crystals and molecules, whose runs had their own cutoff and k-meshes, with no correction. The electrons' responses are plain r²SCAN's. The spectrum is of independent electrons on a finer mesh, with the empty bands raised by HSE06's shift. Tauc's line is fitted where α is 30,000 to 200,000 per cm, and no gap is given where it ends well below the cells' lowest transitions. The index is at 633 nm, from ε∞ in a finite field, with that spectrum's dispersion.", "check_against_measurements": {"summary": "Against measurements on dense films and bulk glasses of oxides and oxynitrides, this method's mean error, and its root-mean-square error in a change, were: density 1% low and 5% (45 cases); Young's modulus 18% low and 21% (29 cases); index 1% high and 3% (34 cases); dielectric constant κ 3% low and 37% (76 cases); Tauc gap 13% low and 23% (31 cases, and 1 with no value). Over amorphous materials of all sorts, they were 1% high and 2% for 50 bond lengths, and 1% high and 13% for 53 coordination numbers. No formation energy or thermal conductivity was compared.", "properties": {"density": {"bar": "met", "least_change_taken_as_resolved": "12%"}, "Young's modulus": {"bar": "missed, with an error in a change of 21% (23% among films), against a bar of 11% and 64% for predicting no change", "least_change_taken_as_resolved": "26%"}, "refractive index": {"bar": "missed, with an error in a change of 4.1% among films, against a bar of 3.5% and 19% for predicting no change", "least_change_taken_as_resolved": "7%"}, "dielectric constant κ": {"bar": "missed, with an error in a change of 37% (45% among films), against a bar of 15% and 90% for predicting no change", "least_change_taken_as_resolved": "57%"}, "Tauc gap": {"bar": "missed, with an error in a change of 23%, against a bar of 9% and 39% for predicting no change", "least_change_taken_as_resolved": "26%"}, "mean bond length": {"bar": "missed, with an error in a change of 2.7% among films, against a bar of 2% and 22% for predicting no change", "least_change_taken_as_resolved": "4%"}, "mean coordination number": {"bar": "missed, with an error in a change of 13% (15% among films), against a bar of 10% and 69% for predicting no change", "least_change_taken_as_resolved": "17%"}}}, "density_g_per_cm3": {"mean": 2.862, "standard_error": 0.025, "cells": 6}, "youngs_modulus_gpa": {"mean": 160.16, "standard_error": 5.669, "cells": 6}, "refractive_index": {"mean": 1.769, "standard_error": 0.002, "cells": 4}, "static_dielectric_constant": {"mean": 7.103, "standard_error": 0.187, "cells": 4}, "tauc_gap_ev": {"mean": 5.266, "standard_error": 0.04, "cells": 4}, "mean_coordination": {"mean": 4.167, "standard_error": 0.017, "cells": 6}, "mean_bond_length_angstrom": {"mean": 1.756, "standard_error": 0.001, "cells": 6}, "formation_energy_ev_per_atom": {"mean": -2.207, "standard_error": 0.009, "cells": 6}, "reuss_lower_bound_on_youngs_modulus_gpa": 152.4, "neighbours": {"Al": {"N": {"number": 1.874, "median_distance_angstrom": 1.881}, "O": {"number": 2.524, "median_distance_angstrom": 1.822}}, "N": {"Al": {"number": 1.295, "median_distance_angstrom": 1.881}, "Si": {"number": 1.973, "median_distance_angstrom": 1.724}}, "O": {"Al": {"number": 1.209, "median_distance_angstrom": 1.822}, "Si": {"number": 1.274, "median_distance_angstrom": 1.638}}, "Si": {"N": {"number": 2.07, "median_distance_angstrom": 1.724}, "O": {"number": 1.93, "median_distance_angstrom": 1.638}}}, "spectrum": {"note": "Near and below the gap it includes the defect states that so fast a quench leaves.", "photon_energy_ev": [4.3, 4.8, 5.3, 5.8, 6.3, 6.8, 7.3, 7.8, 8.3], "epsilon_2": [0.0, 0.007, 0.041, 0.117, 0.33, 0.582, 0.951, 1.397, 1.833]}, "notes_on_the_results": {"remarks": ["HSE06's highest filled and lowest empty levels at Γ, which may be a defect's, lie 4.66, 4.58, 4.28, 4.43 eV apart in the cells. It puts the six levels on each side of the gap 0.95 eV further apart, on average, than r²SCAN does.", "Tauc's line is fitted to the cells' mean r²SCAN spectrum of independent electrons, raised by that much, where α is 30,000 to 200,000 cm⁻¹. α first reaches 10,000 cm⁻¹ at 5.55 eV and 100,000 cm⁻¹ at 6.85 eV.", "The cells' own indices are 1.772, 1.773, 1.768, 1.762, and those cells' mean density is 2.855 g/cm³."]}, "run_times": ["melt and quench on the learned potential PET-MAD-S 1.6 (with VASP's single points, to correct its pressure), 6 runs (99 to 102 atoms): 6,452 to 9,748 s each on 4 vCPUs (AMD EPYC).", "r²SCAN+rVV10 relaxation in VASP, 6 runs (99 to 102 atoms): 203 to 443 s each on 16 vCPUs (AMD EPYC, Intel Xeon).", "r²SCAN response to a field in VASP, 4 runs (102 atoms): 734 to 1,423 s each on 16 vCPUs (AMD EPYC).", "r²SCAN+rVV10 force constants in VASP, 4 runs (102 atoms): 336 to 606 s each on 16 vCPUs (AMD EPYC, Intel Xeon).", "r²SCAN+rVV10 elastic constants in VASP, 6 runs (99 to 102 atoms): 477 to 2,175 s each on 16 vCPUs (AMD EPYC, Intel Xeon).", "HSE06 levels in VASP, 4 runs (102 atoms): 118 to 189 s each on 16 vCPUs (AMD EPYC).", "r²SCAN optical spectrum in VASP, 4 runs (102 atoms): 451 to 696 s each on 16 vCPUs (AMD EPYC)."]}